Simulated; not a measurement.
{"material": "amorphous SiO₂/largely crystalline HfO₂ with an oxide layer of 50% Al and 50% Ca", "family": "dipole layers between amorphous silica and largely crystalline hafnia", "design": {"dopant": "Ca", "codopant": "Al", "share": 50}, "added_cations_1e14_per_cm2": {"Al": 3.63, "Ca": 3.63}, "method": "Learned potentials made this structure. NEP89 quenched the two films, and PET-MAD relaxed them, and then, with every mass set to 25 u, melted the middle of the stack at 5000 K, held it at 3200 K for 4.5 ps, cooled it to 1400 K in 9 ps and then to 100 K, and relaxed it. r²SCAN at 500 eV (PAW, Γ point, dipole correction) then relaxed it for up to 12 steps, towards 0.12 eV/Å. Atoms tagged 0 stayed where the potentials put them, and those tagged 2 moved as one body. The undoped stacks' and crystalline oxides' values were calculated beforehand in the DFT code, with the same PAW files. A threshold shift is the vacuum step of a blank, which is the same stack with a layer of HfO₂, less this stack's.", "check_against_measurements": "This method missed its check: for six elements, differences between mean shifts were 0.32 V off, where 0.25 was allowed and predicting no change gives 0.44. That supports a large change's direction, and not its size. The other quantities are unchecked. Measured with Al alone, in other stacks: +40 mV for each 10¹⁴/cm² (Suarez-Segovia et al., IEEE Electron Device Letters), and +0.12 V for 0.56 nm of its oxide (Zheng et al., IEEE Transactions on Electron Devices, 2022). No measured shift was compared for Ca.", "limits": "There is no silicon channel, gate metal or fixed charge, and the layer was put at the interface by hand. The potentials have no explicit long-range electrostatics. PET-MAD's energies favour large dipoles more than r²SCAN's do, so it probably exaggerates differences between layers. The slab's free faces can set its gap. The melt's height is fixed by an assumed volume for each oxide, which the added thickness mostly repeats.", "note": "This is one small glass. Its step scatters from glass to glass by 0.6 to 1.2 V, depending on the layer, so only the mean of many is a prediction. A state's shares are as the DFT code divides it among the atoms, and another division would give other shares.", "zero_of_the_shifts": "The blank only adds HfO₂ to HfO₂, which should shift nothing, yet its vacuum step lies 0.26 ± 0.05 V from that of the stack with no layer, for an unknown cause. So the zero of these shifts is unsure by about that much, and those from the blank were mostly more negative than the measured ones.", "threshold_shift_of_all_cells_V": {"mean": -0.407, "standard_error": 0.08, "cells": 128, "mean_from_the_stack_with_no_layer": -0.143}, "r2SCAN": {"vacuum_step_hafnia_less_silica_eV": -0.27, "slab_gap_eV": 4.197, "highest_filled_state_shares": {"Si": 0.01, "O": 0.92, "Hf": 0.06, "Ca": 0.01, "Al": 0.0}, "lowest_empty_state_shares": {"Si": 0.0, "O": 0.46, "Hf": 0.54, "Ca": 0.0, "Al": 0.0}, "threshold_shift_V": -1.27, "largest_force_left_eV_per_angstrom": 0.104, "dopants": {"Al": {"effective_coordination_number": 4.28, "oxygen_bond_angstrom": 1.806, "share_of_its_oxygens_on_Si": 0.36, "share_of_its_oxygens_on_Hf": 0.71}, "Ca": {"effective_coordination_number": 4.55, "oxygen_bond_angstrom": 2.352, "share_of_its_oxygens_on_Si": 0.5, "share_of_its_oxygens_on_Hf": 0.62}}, "Si_O_Si_bridges": 42, "oxygens_on_one_Si": 12, "O_O_bonds": 0}, "structure_from_the_learned_potentials": {"cell_angstrom": [10.5, 10.5, 29.0], "elements": "Si O Si O O O O Si Si Si O Si Si O O O O O Si O O O Si Si O O Si O O Si Si O Si O O O O O Si O O Si O O O O O Si Si O O O O Si Si O O O O O O Si Si O O O O Si O Si O O O Hf Hf O Hf Hf O Hf Hf O O O O O O O O O Hf Hf Hf O O O O O O O Hf Hf Hf Hf O O O O Hf O O O Hf O O Hf O O O O O Hf O O O O O Hf O O O O Hf O Hf Hf Hf Hf O O O O O Hf Ca Al Ca Ca Al O Ca O Al O Al O O O O O O O", "tags": "111110010000110110011101010101100001001110000101001011000001110010111011222111211211211111222111121211121212111112122212112122121112111112111221111111111111111111", "positions_angstrom": [[6.459, 6.674, 9.814], [6.63, 7.082, 13.213], [0.765, 5.543, 9.744], [10.115, 10.432, 13.916], [7.024, 0.626, 9.455], [4.228, 0.771, 6.075], [3.615, 0.023, 8.429], [0.496, 0.268, 11.074], [8.544, 1.323, 6.19], [1.654, 8.799, 6.695], [7.317, 7.693, 6.172], [6.32, 3.353, 6.227], [9.899, 4.905, 12.39], [7.377, 3.083, 10.115], [10.498, 6.438, 8.616], [5.151, 8.829, 12.205], [6.724, 5.451, 10.803], [3.289, 8.769, 6.526], [4.272, 9.977, 7.044], [7.026, 7.971, 10.585], [0.732, 4.022, 12.933], [9.829, 6.278, 13.162], [1.027, 1.058, 5.906], [6.366, 2.116, 9.272], [3.034, 5.487, 8.092], [4.921, 2.123, 10.08], [7.544, 6.204, 6.814], [0.965, 9.404, 11.722], [8.376, 9.32, 8.055], [4.382, 3.166, 11.229], [7.119, 4.025, 11.418], [3.107, 3.1, 7.201], [0.102, 6.146, 7.036], [7.594, 2.522, 5.642], [7.888, 10.376, 5.775], [7.7, 0.764, 14.491], [9.104, 5.886, 6.507], [1.35, 9.315, 8.236], [1.521, 2.571, 12.743], [9.679, 0.168, 10.09], [10.179, 5.197, 10.829], [2.081, 4.222, 7.736], [1.308, 1.248, 7.511], [0.946, 4.78, 6.729], [2.177, 1.953, 5.128], [5.728, 3.473, 12.149], [8.712, 1.345, 7.835], [6.716, 8.348, 12.187], [7.343, 9.203, 6.775], [6.665, 4.953, 6.234], [7.129, 4.687, 15.907], [1.139, 9.95, 5.648], [7.924, 9.371, 12.628], [3.544, 5.8, 9.601], [8.544, 0.18, 8.959], [5.803, 9.532, 7.166], [6.145, 2.661, 7.705], [0.892, 7.412, 6.386], [7.179, 6.339, 8.393], [8.426, 4.118, 12.394], [1.279, 4.073, 9.158], [8.546, 10.0, 14.018], [2.012, 0.276, 8.623], [4.918, 3.121, 5.39], [2.124, 6.377, 10.233], [10.025, 1.533, 5.546], [1.82, 0.655, 10.129], [5.628, 8.91, 16.599], [4.0, 4.511, 10.421], [3.613, 2.255, 5.901], [4.785, 6.865, 9.626], [6.063, 7.584, 17.394], [2.035, 9.649, 22.023], [9.041, 7.978, 23.154], [0.302, 5.541, 21.545], [1.799, 4.597, 17.562], [9.085, 2.642, 20.937], [7.351, 4.04, 17.833], [9.05, 4.552, 22.051], [3.284, 3.44, 17.937], [5.374, 7.569, 19.353], [7.292, 6.733, 23.281], [4.54, 5.421, 14.286], [7.354, 1.186, 20.789], [5.539, 1.586, 22.728], [9.107, 10.089, 17.788], [6.532, 10.262, 16.843], [0.265, 6.434, 19.677], [1.778, 1.945, 14.211], [5.54, 1.39, 19.113], [3.782, 0.25, 22.561], [7.283, 0.25, 22.572], [5.538, 7.986, 23.147], [3.825, 8.934, 19.818], [3.803, 3.612, 20.245], [3.689, 1.534, 17.201], [1.919, 9.944, 18.343], [3.794, 9.172, 23.864], [9.055, 1.821, 19.045], [9.042, 1.582, 22.744], [0.26, 0.733, 18.499], [3.698, 0.355, 18.856], [2.48, 8.77, 16.459], [3.802, 5.545, 21.544], [3.951, 6.21, 19.607], [2.041, 1.586, 22.726], [7.247, 6.365, 19.622], [2.03, 7.079, 21.347], [4.505, 7.394, 13.782], [3.724, 1.148, 20.794], [5.291, 8.753, 15.062], [7.16, 9.155, 19.472], [1.992, 2.666, 20.986], [5.552, 4.558, 22.041], [2.909, 7.354, 15.223], [0.281, 0.248, 22.571], [5.532, 7.078, 21.341], [3.791, 6.731, 23.284], [5.201, 1.976, 15.029], [0.287, 9.168, 23.872], [0.477, 1.288, 16.659], [7.43, 0.587, 18.684], [7.281, 9.171, 23.872], [5.164, 4.184, 17.509], [2.051, 4.556, 22.042], [0.292, 6.727, 23.29], [7.232, 3.662, 20.174], [7.306, 5.542, 21.543], [0.11, 6.065, 15.697], [3.286, 3.474, 15.767], [0.474, 1.66, 11.914], [5.54, 9.651, 22.012], [5.27, 4.043, 15.431], [0.017, 9.104, 19.762], [0.206, 5.79, 17.624], [8.823, 7.977, 19.48], [5.546, 2.556, 20.879], [2.038, 7.981, 23.152], [2.867, 7.456, 12.692], [0.294, 3.695, 20.501], [0.33, 1.2, 20.772], [9.044, 7.075, 21.346], [9.035, 9.645, 22.026], [1.782, 8.149, 19.599], [0.791, 8.046, 13.534], [6.635, 1.183, 15.746], [3.141, 8.779, 11.059], [2.046, 5.206, 14.984], [0.84, 0.477, 15.139], [9.235, 7.44, 17.583], [8.306, 6.403, 14.857], [0.57, 9.159, 15.875], [3.375, 1.65, 15.433], [9.181, 4.548, 17.934], [9.483, 8.861, 16.575], [2.089, 1.999, 19.019], [1.779, 7.384, 17.792], [4.25, 9.36, 17.38], [8.51, 8.745, 15.116], [3.04, 2.731, 12.057], [2.629, 10.492, 15.276], [7.258, 2.166, 17.113]]}, "structure_after_r2SCAN": {"cell_angstrom": [10.5, 10.5, 29.0], "elements": "Si O Si O O O O Si Si Si O Si Si O O O O O Si O O O Si Si O O Si O O Si Si O Si O O O O O Si O O Si O O O O O Si Si O O O O Si Si O O O O O O Si Si O O O O Si O Si O O O Hf Hf O Hf Hf O Hf Hf O O O O O O O O O Hf Hf Hf O O O O O O O Hf Hf Hf Hf O O O O Hf O O O Hf O O Hf O O O O O Hf O O O O O Hf O O O O Hf O Hf Hf Hf Hf O O O O O Hf Ca Al Ca Ca Al O Ca O Al O Al O O O O O O O", "tags": "111110010000110110011101010101100001001110000101001011000001110010111011222111211211211111222111121211121212111112122212112122121112111112111221111111111111111111", "positions_angstrom": [[6.43, 6.674, 9.817], [6.319, 7.071, 13.267], [0.75, 5.548, 9.755], [9.713, 10.551, 13.954], [7.006, 0.622, 9.432], [4.228, 0.771, 6.075], [3.615, 0.023, 8.429], [0.442, 0.334, 11.1], [8.544, 1.323, 6.19], [1.654, 8.799, 6.695], [7.317, 7.693, 6.172], [6.32, 3.353, 6.227], [9.802, 4.948, 12.397], [7.327, 3.071, 10.114], [10.498, 6.438, 8.616], [4.855, 8.785, 12.218], [6.707, 5.444, 10.792], [3.289, 8.769, 6.526], [4.272, 9.977, 7.044], [6.868, 7.975, 10.657], [0.639, 4.095, 12.952], [9.636, 6.296, 13.194], [1.027, 1.058, 5.906], [6.322, 2.103, 9.276], [3.034, 5.487, 8.092], [4.866, 2.129, 10.072], [7.544, 6.204, 6.814], [0.836, 9.5, 11.84], [8.376, 9.32, 8.055], [4.318, 3.16, 11.238], [7.058, 4.012, 11.411], [3.107, 3.1, 7.201], [0.102, 6.146, 7.036], [7.594, 2.522, 5.642], [7.888, 10.376, 5.775], [7.27, 0.78, 14.594], [9.104, 5.886, 6.507], [1.35, 9.315, 8.236], [1.433, 2.648, 12.76], [9.651, 0.188, 10.1], [10.16, 5.256, 10.851], [2.081, 4.222, 7.736], [1.308, 1.248, 7.511], [0.946, 4.78, 6.729], [2.177, 1.953, 5.128], [5.666, 3.478, 12.143], [8.712, 1.345, 7.835], [6.423, 8.334, 12.238], [7.343, 9.203, 6.775], [6.665, 4.953, 6.234], [6.732, 4.72, 16.064], [1.139, 9.95, 5.648], [7.559, 9.421, 12.698], [3.527, 5.796, 9.598], [8.544, 0.18, 8.959], [5.803, 9.532, 7.166], [6.145, 2.661, 7.705], [0.892, 7.412, 6.386], [7.179, 6.339, 8.393], [8.375, 4.094, 12.369], [1.27, 4.084, 9.16], [8.158, 10.05, 14.094], [2.012, 0.276, 8.623], [4.918, 3.121, 5.39], [2.112, 6.396, 10.216], [10.025, 1.533, 5.546], [1.785, 0.607, 10.14], [5.126, 8.96, 16.699], [3.943, 4.509, 10.431], [3.613, 2.255, 5.901], [4.772, 6.834, 9.582], [5.477, 7.625, 17.518], [1.514, 9.629, 22.139], [8.52, 7.957, 23.269], [-0.22, 5.521, 21.661], [1.362, 4.678, 17.665], [8.575, 2.629, 21.078], [6.917, 4.046, 17.998], [8.529, 4.531, 22.166], [2.835, 3.514, 18.089], [4.84, 7.522, 19.469], [6.77, 6.712, 23.397], [4.179, 5.476, 14.459], [6.852, 1.175, 20.906], [5.018, 1.565, 22.843], [8.676, 10.201, 17.842], [6.08, 10.271, 16.952], [-0.23, 6.429, 19.786], [1.568, 2.018, 14.229], [5.039, 1.386, 19.233], [3.261, 0.23, 22.676], [6.762, 0.229, 22.688], [5.017, 7.966, 23.263], [3.318, 8.921, 19.847], [3.298, 3.597, 20.379], [3.199, 1.604, 17.334], [1.355, 10.014, 18.484], [3.272, 9.152, 23.979], [8.542, 1.893, 19.145], [8.52, 1.561, 22.859], [-0.219, 0.916, 18.506], [3.181, 0.384, 18.954], [1.975, 8.815, 16.567], [3.28, 5.524, 21.659], [3.442, 6.154, 19.709], [1.519, 1.565, 22.841], [6.73, 6.336, 19.721], [1.509, 7.058, 21.462], [4.158, 7.404, 13.864], [3.184, 1.124, 20.902], [4.888, 8.782, 15.141], [6.701, 9.16, 19.558], [1.469, 2.652, 21.115], [5.03, 4.538, 22.156], [2.441, 7.47, 15.254], [-0.241, 0.227, 22.686], [5.01, 7.058, 21.457], [3.27, 6.71, 23.4], [4.779, 2.014, 15.162], [-0.234, 9.147, 23.988], [0.041, 1.447, 16.664], [6.949, 0.595, 18.801], [6.759, 9.15, 23.988], [4.744, 4.23, 17.68], [1.529, 4.535, 22.158], [-0.23, 6.706, 23.406], [6.721, 3.655, 20.308], [6.785, 5.522, 21.659], [-0.349, 6.079, 15.795], [2.886, 3.548, 15.925], [0.418, 1.758, 11.866], [5.019, 9.63, 22.127], [4.871, 4.079, 15.614], [-0.534, 9.058, 19.946], [-0.26, 5.832, 17.733], [8.314, 7.941, 19.603], [5.035, 2.538, 21.004], [1.516, 7.961, 23.268], [2.562, 7.412, 12.731], [-0.225, 3.689, 20.628], [-0.186, 1.201, 20.884], [8.523, 7.054, 21.461], [8.514, 9.625, 22.142], [1.225, 8.178, 19.735], [0.527, 8.1, 13.612], [6.207, 1.192, 15.856], [2.892, 8.717, 11.1], [1.64, 5.265, 15.156], [0.421, 0.548, 15.198], [8.782, 7.504, 17.683], [7.988, 6.372, 14.888], [0.1, 9.256, 15.965], [2.956, 1.71, 15.558], [8.728, 4.604, 18.108], [9.021, 8.924, 16.678], [1.569, 2.084, 19.113], [1.269, 7.449, 17.902], [3.734, 9.481, 17.404], [8.128, 8.78, 15.168], [2.964, 2.77, 12.083], [2.17, 10.556, 15.396], [6.782, 2.18, 17.227]]}, "run_times": ["melt and quench of 2 cells with the learned potential PET-MAD, 64 runs (162 atoms): 1,917 to 4,628 s each on 4 vCPUs (AMD EPYC, Intel Xeon).", "r²SCAN relaxation, 128 runs (162 atoms): 103 to 1,247 s each on 16 vCPUs (AMD EPYC, Intel Xeon).", "HSE06 single point, 4 runs (162 atoms): 404 to 486 s each on 16 vCPUs (AMD EPYC)."]}